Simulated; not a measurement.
{"formula": "VOF", "space_group": "Pmn2_1", "property": "lattice thermal conductivity", "of": {"temperature_K": 300}, "method": {"name": "harmonic phonons by finite displacements in r²SCAN+U", "program": "Our DFT code for the forces and phonopy 4.13 for the interpolation, with our own scripts for the force constants and sums", "known_error": "In our tests of r²SCAN, 11 of 136 crystals with a measured structure had an imaginary mode, and in 7 crystals whose lowest mode was at 20i to 73i cm⁻¹, VASP's lay within 9 cm⁻¹ of it."}, "notes": ["Wavevectors q are in the reciprocal axes of the conventional cell.", "The remaining notes are on the crystal's structure and ground state.", "In our tests on oxides, the gap in r²SCAN with a U missed measured ones by 0.5 eV on average, and was about as often too wide as too narrow.", "r²SCAN+U can choose the wrong magnetic order, or give one to a crystal that really has none."], "caution": "Some of these results are doubtful; see the notes after them.", "structure": {"cell": {"a": 9.236, "b": 4.639, "c": 4.62}, "sites": [["V", "2a", 0, 0.2274, 0], ["V", "4b", 0.1673, 0.7199, 0.4295], ["O", "2a", 0, 0.926, 0.2683], ["O", "4b", 0.1674, 0.4322, 0.1459], ["F", "2a", 0, 0.5164, 0.6496], ["F", "4b", 0.166, 0.0423, 0.7502]], "relaxed_in": "r²SCAN+U (U = 1 eV on V)", "starting_structure": "a calculated one from the Materials Project"}, "values": {"conductivity_W_per_m_K": null}, "ground_state": {"method": "r²SCAN+U", "program": "our DFT code", "energy_above_hull_meV_per_atom": 8, "magnetic_order": "ferromagnetic"}, "notes_on_the_results": {"notes": ["No conductivity was calculated, since the Boltzmann equation needs every phonon to be real.", "There are imaginary modes at 4 of the 8 wavevectors that were calculated. The lowest calculated mode is 174i cm⁻¹ at q = (0, 1/2, 0). It has 40% of its kinetic energy on O, 32% on F and 27% on V. O moves furthest. So the crystal would distort at 0 K, unless zero-point motion prevents it. Heat can make such a structure stable, which harmonic phonons can't show.", "The remaining notes are on the crystal's structure and ground state.", "The crystal lies 8 meV per atom above another structure of this formula, one from our own calculations in space group Pmn2_1 too but with its atoms arranged differently."]}, "run_times": {"this_property": ["Our DFT code, r²SCAN+U single point, 132 runs (spin-polarised): from 39 s (18 atoms, 384 k-points) to 5.7 min (36 atoms, 192 k-points) on 16 vCPUs, summing to 7.7 h.", "Our DFT code, PBEsol+U single point, 6 runs (18 atoms, spin-polarised): from 14 s (48 k-points) to 36 s (192 k-points) on 4 vCPUs (Intel Xeon), summing to 2.2 min.", "Our DFT code, PBEsol+U search for the lowest filling of the orbitals, 2 runs (18 atoms, 18 k-points, spin-polarised, light settings): 6 s to 2.4 min each on 4 vCPUs.", "Our DFT code, PBEsol+U relaxation (18 atoms, 100 k-points, spin-polarised, 5 steps): 97 s on 4 vCPUs (Intel Xeon Platinum 8259CL).", "Our DFT code, PBEsol+U single point with band energies, 4 runs (18 atoms, 180 k-points, spin-polarised): from 28 s (bands at 5 k-points) to 2.7 min (bands at 108 k-points) on 4 vCPUs (Intel Xeon), summing to 5.3 min.", "Our DFT code, PBEsol+U DFPT permittivity and Born charges with their ground state (18 atoms, 180 k-points, 720-point k-mesh for the field's response in a reduced basis, spin-polarised): 3.5 min on one H100 GPU.", "phonopy, phonon spectrum and thermal properties from given force constants (18 atoms): 4 s on 4 vCPUs (AMD EPYC).", "phonopy, phonon density of states from given force constants (18 atoms): 3 s on 4 vCPUs (AMD EPYC).", "Together these used 124 vCPU-hours and 3.5 min of an H100."]}}